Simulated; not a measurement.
{"formula": "CH3LiO3", "space_group": "Pna2_1", "property": "relaxed structure and formation energy", "method": {"name": "r²SCAN+rVV10", "program": "dft", "known_error": "On molecular and organic crystals with hydrogen in our tests, none with a Hubbard U, it put 14 formation energies 0.1 eV per atom below their measured enthalpies, and made volumes 5% too small, on average. Its competing phases and elements may have used any of our builds. Put on one zero, their energies agreed within 0.13 meV per atom in nine of ten, but about one magnetic run in fifty ended in another state."}, "notes": ["A learned potential took the relaxation's first steps, and DFT finished it. No distortion of lower symmetry was looked for, except any that an order of spins or orbitals brings, so the crystal may be unstable against one.", "The hull is built from a list of measured and predicted phases of these elements, in the same method. Most of those were relaxed by a learned potential and then loosely by DFT, which in a few left the potential's cell as it was.", "The formation energy leaves out zero-point energy, which matters with so much hydrogen.", "An organic compound can lie far above the hull and still keep, since its bonds change only over high barriers.", "The groups are judged by their atoms' distances, and leave out bonds to metals.", "A label such as H1 counts that element's sites, in the structure's order.", "The formation energy is relative to bcc Li, H₂ molecules, graphite and O₂ molecules.", "Our list of phases has no other structure of this formula, so none was compared.", "The gap in r²SCAN+rVV10 is typically 20 to 30% too narrow, by our tests."], "structure": {"cell": {"a": 9.917, "b": 6.206, "c": 4.759}, "sites": [["Li", "4a", 0.0515, 0.114, 0], ["H", "4a", 0.0196, 0.5197, 0.3843], ["H", "4a", 0.1275, 0.6038, 0.6046], ["H", "4a", 0.2087, 0.6482, 0.1068], ["C", "4a", 0.2008, 0.1083, 0.4821], ["O", "4a", 0.0301, 0.6055, 0.5561], ["O", "4a", 0.0917, 0.0815, 0.6115], ["O", "4a", 0.2142, 0.0943, 0.2199]], "relaxed_in": "r²SCAN+rVV10", "before_relaxation": {"source": "a calculated one from the Materials Project", "space_group": "Pna2_1", "cell": {"a": 10.056, "b": 6.615, "c": 4.859}, "sites": [["Li", "4a", 0.0485, 0.1191, 0], ["H", "4a", 0.0226, 0.5239, 0.3873], ["H", "4a", 0.1303, 0.6056, 0.6059], ["H", "4a", 0.2148, 0.6614, 0.1052], ["C", "4a", 0.1975, 0.1131, 0.4829], ["O", "4a", 0.0331, 0.6063, 0.5563], ["O", "4a", 0.0904, 0.0776, 0.6119], ["O", "4a", 0.212, 0.0993, 0.2239]]}}, "values": {"formation_energy_eV_per_atom": -1.302, "energy_above_hull_meV_per_atom": 68, "cohesive_energy_eV_per_atom": 4.41, "band_gap_eV": 5.85, "gap_is_direct": false, "least_direct_gap_eV": 5.88, "density_g_per_cm3": 1.59, "volume_Å3_per_atom": 9.15, "magnetic_order": "none", "covalent_groups_of_non_metals_per_formula_unit": {"H2O": 1, "CHO2": 1}, "dimensions_of_bonding": 1, "is_polar": true, "nearest_neighbours_Å": {"H–O": 0.98, "H–C": 1.1, "C–O": 1.26, "Li–O": 1.9}, "neighbours": {"Li": "4 O (1 at 1.90, 1 at 1.93 and 2 at 1.94 Å) [LiO₄ tetrahedron, angles 103 to 115°]", "H1": "1 O at 0.98 Å, facing 1 O at 1.81 Å (O–H···O 168°)", "H2": "1 O at 0.99 Å, facing 1 O at 1.66 Å (O–H···O 174°)", "H3": "1 C at 1.10 Å", "C": "1 H at 1.10 Å and 2 O at 1.26 Å (O–C–O 125°)", "O1": "2 H at 0.98 and 0.99 Å (107° apart) and 1 Li at 1.94 Å", "O2": "1 C at 1.26 Å and 2 Li at 1.90 and 1.94 Å", "O3": "1 C at 1.26 Å and 1 Li at 1.93 Å"}, "shortest_distances_of_other_pairs_Å": {"Li–Li": 2.95}, "lowest_mixture_of_other_formulas": [{"formula": "H2O", "space_group": "R-3", "share_of_atoms": 0.562, "formation_energy_eV_per_atom": -1.067, "structure_is_from": "the Materials Project"}, {"formula": "Li2CO3", "space_group": "C2/c", "share_of_atoms": 0.375, "formation_energy_eV_per_atom": -2.05, "structure_is_from": "the Materials Project"}, {"formula": "C", "share_of_atoms": 0.062}], "energy_above_that_mixture_meV_per_atom": 68}, "notes_on_the_results": {"notes": ["Through its 4 O, Li shares corners with 2 Li (Li–O–Li 100°). That count leaves out C.", "The strongest bonds, judged by their lengths, form chains, and the shortest contact between those is H–O at 1.66 Å. Between atoms other than H it is O–O at 2.65 Å.", "The relaxed crystal is itself among the listed phases, one from the Materials Project, and the Materials Project or the COD lists a sample in its space group.", "No moments survive from a start with parallel spins.", "The band gap is indirect, from a point near k = (0.44, 0, 0) to Γ. At their nearest, the two edges' k-points lie 0.28 Å⁻¹ apart. The least direct gap lies at Γ. Here k is in the reciprocal axes of the conventional cell."]}, "run_times": {"relaxation_and_ground_state": ["The learned potential PET-MAD, first guess at the structure, which DFT may not use (32 atoms): 23 s on 4 vCPUs (AMD EPYC).", "r²SCAN+rVV10 single point (32 atoms, 36 k-points, spin-polarised): 8 s on 16 vCPUs (AMD EPYC).", "r²SCAN+rVV10 relaxation, 2 runs (32 atoms): 16 s (120 k-points, 2 steps) and 19 s (36 k-points, 10 steps) on 16 vCPUs (AMD EPYC).", "r²SCAN+rVV10 single point with band energies, 3 runs (32 atoms, 36 k-points): from 8 s (bands at 15 k-points) to 16 s (bands at 72 k-points) on 16 vCPUs (AMD EPYC), summing to 32 s.", "Together these used 22 vCPU-minutes."]}}